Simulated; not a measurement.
{"formula": "Ni3S2", "space_group": "R32", "property": "the elastic constants, and the bulk, shear and Young's moduli, in a hybrid", "method": {"name": "small strains in a hybrid, starting from the crystal as relaxed in B3LYP", "program": "dft", "run_in": "B3LYP", "as_run": ["The DFT code strained the relaxed crystal in B3LYP. Its stresses are corrected for a coarse k-mesh by runs of r²SCAN. r²SCAN has next to no gap there, so that correction is rough. With unscreened exchange a metal's shear constants may be further off."], "in_general": "The crystal is strained slightly along each independent direction, in the hybrid that relaxed it and its own magnetic order. Each cell's atoms are relaxed on a coarse k-mesh, and r²SCAN's change of stress on a fine one corrects for that, except in a magnetic or correlated insulator, or where a strain nearly closes r²SCAN's gap. The moduli are Hill's means at 0 K. The DFT code relaxes the crystal and each strained cell's atoms, and gives the stresses. Our own scripts combine them and fit the constants.", "caveats": ["Those differ slightly, which adds to the error of any difference between the runs, and can by itself fail a check."]}, "caution": "Some of these results are doubtful; see the notes after them.", "structure": {"cell": {"a": 5.787, "c": 7.208}, "sites": [["Ni", "9d", 0.7443, 0, 0], ["S", "6c", 0, 0, 0.2366]], "relaxed_in": "B3LYP", "starting_structure": "a measured one from the Crystallography Open Database"}, "values": {"bulk_modulus_in_GPa": 104, "shear_modulus_in_GPa": 54, "Young's_modulus_in_GPa": 137}, "notes_on_the_results": {"notes": ["The DFT code strained the relaxed crystal in B3LYP. Its stresses are corrected for a coarse k-mesh by runs of r²SCAN. r²SCAN has next to no gap there, so that correction is rough. With unscreened exchange a metal's shear constants may be further off.", "Elastic constants in GPa (atoms relaxed under strains of about 2%, x along a and y in the plane of a and b): C₁₁ = 181, C₁₂ = 83.5, C₁₃ = 56.9, C₃₃ = 180, C₄₄ = 53.9, C₁₄ = 5.4.", "A polycrystal, by Hill's mean: bulk modulus 104 GPa, shear modulus 53.7 GPa, Young's modulus 137 GPa, Poisson's ratio 0.28.", "With 256 k-points on the coarse mesh in place of 216, the bulk and shear moduli are 104 and 54.6 GPa, and single strains' stiffnesses move by up to 5%.", "Held at the hybrid's lattice and not its own, and with its atoms relaxed, r²SCAN gives a bulk modulus of 100 GPa and a shear modulus of 54.0 GPa."], "on_the_method": {"caveats": ["With 256 k-points on the coarse mesh in place of 216, the bulk and shear moduli are 104 and 54.6 GPa, and single strains' stiffnesses move by up to 5%."]}}, "run_times": {"this_calculation": ["r²SCAN relaxation in a fixed cell for the elastic constants, 5 runs (5 atoms, 17×17×17 k-mesh): from 53 s (5 steps) to 5.3 min (4 steps) on 16 vCPUs, summing to 13 min.", "B3LYP relaxation in a fixed cell for the elastic constants, 4 runs (5 atoms, 6×6×6 k-mesh): from 89 s (5 steps) to 1.9 min (3 steps) on 16 vCPUs (AMD EPYC), summing to 6.5 min.", "r²SCAN single point for the elastic constants, 8 runs (5 atoms): from 5 s (6×6×6 k-mesh) to 6 s (256 k-points) on 4 vCPUs (AMD EPYC), summing to 43 s.", "r²SCAN single point for the elastic constants, 4 runs (5 atoms, 17×17×17 k-mesh): 31 to 49 s each on 16 vCPUs, summing to 2.6 min.", "B3LYP single point for the elastic constants, 4 runs (5 atoms, 256 k-points): 37 to 75 s each on 16 vCPUs, summing to 3.8 min.", "Together these used 7.0 vCPU-hours."]}}